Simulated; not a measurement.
{"guest": "F", "face": "NiSi(111)", "about": "F in place of Ni, from the face inwards. That bears on whether it gathers at the face of a growing film of NiSi, or is buried in it. The face was cut from the crystal with a = 5.16, b = 3.36, c = 5.60 Å, with Ni and Si outermost.", "method": "Plane-wave PAW DFT in VASP 6.6.1, with its usual datasets at 450 eV. rev-vdW-DF2 made the structures, from the proposals of the learned potential PET-MAD. RPBE, BEEF-vdW and r²SCAN+rVV10 are single points on those, with all lengths scaled to each one's own lattice. The face is an ideal one, in a small cell with no other defect, and energies are electronic unless they say otherwise. The slab is Ni36Si40, 10.7 Å thick with its lowest 26 atoms held, in a cell of 0.77 nm² by 24.3 Å. Its k-mesh is 2×3 shifted for structures and 4×5 shifted for energies, which are extrapolated from a Gaussian smearing of 0.2 eV, and have a dipole correction. The slab's runs have no spin, and each state was tested for a magnet from one start in rev-vdW-DF2. As the clean slab relaxed, an atom moved by 0.33 Å from the ideal cut. Against rev-vdW-DF2's, lengths are +1.0% in RPBE, +0.5% in BEEF-vdW, -0.8% in r²SCAN+rVV10. The guest is counted from HF less ½ H2, in the gas, and the atom that it replaces from ferromagnetic solid Ni, which needn't be in equilibrium with this compound.", "search": "One Ni atom was replaced in each of 4 of its planes. At each site, PET-MAD relaxed 32 starts up to 1.5 Å off the site, and DFT the lowest one or two that stayed within 2.4 Å of it and left the other atoms on theirs. Any structure in which whole planes of the film had slid was set aside, even if lower, since these values are for the unfaulted film. The guest may be lower between the atoms, on top of the face, or where a neighbour has filled the site, none of which is sought here, and nor is any barrier.", "known_errors": ["Our check against measurements, mostly quoted ones, had only lone atoms in pure metals, with no halogen and only two on a lattice site. It added the interstitials' zero-point energies. For the deepest H's energy against the enthalpy of solution in the bulk, in 14 cases (H), rev-vdW-DF2 was off by a mean 0.11 eV (24% of their mean size), and by 21% in the changes between them, which met our mark. The first figure is 42% in RPBE, 52% in BEEF-vdW and 23% in r²SCAN+rVV10. For the face's state against the deepest, beside the enthalpy of segregation, in 15 cases (C, S, Si and H), rev-vdW-DF2 was off by a mean 0.29 eV (23% of their mean size), and by 56% in the changes between them, which missed our mark. The first figure is 25% in RPBE, 25% in BEEF-vdW and 30% in r²SCAN+rVV10. Those on a lattice site were off by 0.70 eV (50%) and 0.75 eV (79%), against measurements that we had marked beforehand as weak.", "In random samples, the differences between a case's states and tops moved by a mean 0.01 eV (1% of their mean size) and at most 0.10 eV, in 174 cases, with two more k-points each way in rev-vdW-DF2. Lone atoms' formation energies then moved by a mean 0.01 eV (1% of their mean size) and at most 0.14 eV, in 171 cases. The Bader charges' grid wasn't tested.", "Our DFT code, a second code with its own datasets, differed on the energies between states and tops by a mean 0.02 eV (1% of their mean size) and at most 0.14 eV, in 122 cases, and in r²SCAN+rVV10 by a mean 0.02 eV (1% of their mean size) and at most 0.15 eV, in 122 cases. It didn't repeat the formation energies.", "On lattice sites, a larger slab moved those differences in rev-vdW-DF2 by a mean 0.11 eV (13% of their mean size) and at most 0.53 eV, in 18 cases, and the formation energies by a mean 0.09 eV (5% of their mean size) and at most 0.59 eV, in 20 cases.", "Between the atoms, a larger slab moved those differences in rev-vdW-DF2 by a mean 0.08 eV (4% of their mean size) and at most 0.37 eV, in 9 cases, and the formation energies by a mean 0.05 eV (4% of their mean size) and at most 0.20 eV, in 9 cases.", "With three times the starts, on the same potential, 1 of 119 states and 1 of 15 tops were new or over 0.05 eV lower."], "sites": [{"site_under_the_outermost_atoms_Å": 0.3, "outcome": "No minimum was found with the guest on that site. DFT's starts ended 3 with the guest over 2.4 Å from the site."}, {"site_under_the_outermost_atoms_Å": 0.5, "the_guest_lies": "beside or over the vacancy, rather than in it", "formation_energy_eV": {"rev-vdW-DF2": 0.27, "RPBE": 0.37, "BEEF-vdW": 0.12, "r²SCAN+rVV10": 0.11, "range": "0.26 eV, 120% of their mean size", "signs": "agree"}, "energy_over_that_at_4.0_Å_eV": {"rev-vdW-DF2": -2.78, "RPBE": -3.09, "BEEF-vdW": -3.13, "r²SCAN+rVV10": -3.15, "range": "0.37 eV, 12% of their mean size", "signs": "agree"}, "in_rev-vdW-DF2": {"move_off_the_site_Å": 1.74, "height_over_the_clean_face's_outermost_atoms_Å": 0.46, "nearest_neighbours_Å": {"Si": [1.64]}, "bader_charge_e": -0.87, "largest_move_of_a_film_atom_Å": 1.25, "it_and_its_neighbours_Å": "F 0.00 0.00 0.46; Si -1.30 0.34 -0.49"}}, {"site_under_the_outermost_atoms_Å": 1.7, "the_guest_lies": "beside or over the vacancy, rather than in it", "formation_energy_eV": {"rev-vdW-DF2": 2.85, "RPBE": 3.31, "BEEF-vdW": 3.05, "r²SCAN+rVV10": 3.07, "range": "0.46 eV, 15% of their mean size", "signs": "agree"}, "energy_over_that_at_4.0_Å_eV": {"rev-vdW-DF2": -0.2, "RPBE": -0.15, "BEEF-vdW": -0.21, "r²SCAN+rVV10": -0.2, "range": "0.06 eV, 32% of their mean size", "signs": "agree"}, "in_rev-vdW-DF2": {"move_off_the_site_Å": 0.95, "height_over_the_clean_face's_outermost_atoms_Å": -1.7, "nearest_neighbours_Å": {"Si": [1.78, 1.9]}, "bader_charge_e": -0.99, "largest_move_of_a_film_atom_Å": 0.23, "it_and_its_neighbours_Å": "F 0.00 0.00 -1.70; Si -0.52 1.14 -2.97; Si -0.76 0.42 -0.02"}}, {"site_under_the_outermost_atoms_Å": 4.0, "the_guest_lies": "beside or over the vacancy, rather than in it", "formation_energy_eV": {"rev-vdW-DF2": 3.05, "RPBE": 3.47, "BEEF-vdW": 3.25, "r²SCAN+rVV10": 3.26, "range": "0.42 eV, 13% of their mean size", "signs": "agree"}, "in_rev-vdW-DF2": {"move_off_the_site_Å": 1.0, "height_over_the_clean_face's_outermost_atoms_Å": -4.54, "nearest_neighbours_Å": {"Si": [1.83, 1.88]}, "bader_charge_e": -0.98, "largest_move_of_a_film_atom_Å": 0.46, "it_and_its_neighbours_Å": "F 0.00 0.00 -4.54; Si 1.52 -0.27 -5.53; Si -1.37 -1.04 -5.29"}}], "doubts": ["Some of these results are doubtful; see the notes after them."], "notes_on_the_results": {"doubts": ["The state at 0.5 Å has one of the film's atoms 1.2 Å off its site, so its energy includes that rearrangement.", "The state at 0.5 Å isn't the lowest that was found. A structure with the guest over 2.4 Å from the site lies 0.45 eV lower, in rev-vdW-DF2 on the structures' mesh, and such structures weren't sought for themselves.", "The state at 1.7 Å isn't the lowest that was found. A structure with the guest over 2.4 Å from the site lies 2.83 eV lower, in rev-vdW-DF2 on the structures' mesh, and such structures weren't sought for themselves."]}, "run_times": ["rev-vdW-DF2 single points on a crystal at several volumes in VASP, 2 runs (1 to 8 atoms): 356 to 1,259 s each on 16 vCPUs (AMD EPYC).", "RPBE single points on a crystal at several volumes in VASP, 2 runs (1 to 8 atoms): 41 to 200 s each on 16 vCPUs (AMD EPYC).", "BEEF-vdW single points on a crystal at several volumes in VASP, 2 runs (1 to 8 atoms): 380 to 592 s each on 16 vCPUs (AMD EPYC).", "r²SCAN+rVV10 single points on a crystal at several volumes in VASP, 2 runs (1 to 8 atoms): 106 to 719 s each on 16 vCPUs (AMD EPYC).", "a search with the learned potential PET-MAD, 5 runs (76 atoms): 60 to 222 s each on 16 vCPUs (AMD EPYC, Intel Xeon).", "rev-vdW-DF2 relaxation of a slab in VASP, with the learned potential PET-MAD choosing the steps, 12 runs (76 atoms): 526 to 4,157 s each on 16 vCPUs (AMD EPYC, Intel Xeon).", "rev-vdW-DF2 single point on a slab in VASP, with Bader's charges by critic2, 5 runs (76 atoms): 696 to 939 s each on 16 vCPUs (AMD EPYC).", "RPBE, BEEF-vdW and r²SCAN+rVV10 single points on a slab in VASP, 4 runs (76 atoms): 3,671 to 7,543 s each on 16 vCPUs (AMD EPYC).", "rev-vdW-DF2 test for spin in VASP, 4 runs (76 atoms): 1,355 to 7,347 s each on 16 vCPUs (AMD EPYC, Intel Xeon).", "rev-vdW-DF2 relaxation of a molecule, and its single points in four functionals, in VASP, 2 runs (2 atoms): 132 to 278 s each on 16 vCPUs (AMD EPYC, Intel Xeon)."]}